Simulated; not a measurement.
{"material": "amorphous SiO₂/largely crystalline HfO₂ with an oxide layer of 50% Dy and 50% W", "family": "dipole layers between amorphous silica and largely crystalline hafnia", "design": {"dopant": "Dy", "codopant": "W", "share": 50}, "added_cations_1e14_per_cm2": {"Dy": 3.63, "W": 3.63}, "method": "Learned potentials made this structure. NEP89 quenched the two films, and PET-MAD relaxed them, and then, with every mass set to 25 u, melted the middle of the stack at 5000 K, held it at 3200 K for 4.5 ps, cooled it to 1400 K in 9 ps and then to 100 K, and relaxed it. r²SCAN in our DFT code at 500 eV (PAW, Γ point, dipole correction) then relaxed it for up to 12 steps, towards 0.12 eV/Å. Atoms tagged 0 stayed where the potentials put them, and those tagged 2 moved as one body. The undoped stacks' and crystalline oxides' values were calculated beforehand in our DFT code, with the same PAW files. A threshold shift is the vacuum step of a blank, which is the same stack with a layer of HfO₂, less this stack's. The learned potential is poor for open 4f shells, so it melted Y in place of Dy, and only the DFT relaxation tells the two apart. There Dy is trivalent, with its 4f electrons held in the core, so their levels are left out of the gap.", "check_against_measurements": "This method missed its check: for six elements, differences between mean shifts were 0.32 V off, where 0.25 was allowed and predicting no change gives 0.44. That supports a large change's direction, and not its size. The other quantities are unchecked. Measured with Dy alone, in other stacks: about −0.25 V from a 1 nm cap, of which an unknown share reached the interface (Van Elshocht et al., Journal of Vacuum Science and Technology B 27, 209, 2009). No measured shift was compared for W.", "limits": "There is no silicon channel, gate metal or fixed charge, and the layer was put at the interface by hand. The potentials have no explicit long-range electrostatics. PET-MAD's energies favour large dipoles more than r²SCAN's do, so it probably exaggerates differences between layers. The slab's free faces can set its gap. The melt's height is fixed by an assumed volume for each oxide, which the added thickness mostly repeats.", "note": "This is one small glass. Its step scatters from glass to glass by 0.6 to 1.2 V, depending on the layer, so only the mean of many is a prediction. A state's shares are as our DFT code divides it among the atoms, and another division would give other shares.", "caution": "Some of these results are doubtful; see the notes after them.", "zero_of_the_shifts": "The blank only adds HfO₂ to HfO₂, which should shift nothing, yet its vacuum step lies 0.26 ± 0.05 V from that of the stack with no layer, for an unknown cause. So the zero of these shifts is unsure by about that much, and those from the blank were mostly more negative than the measured ones.", "threshold_shift_of_all_cells_V": {"mean": -0.297, "standard_error": 0.073, "cells": 128, "mean_from_the_stack_with_no_layer": -0.032}, "r2SCAN": {"vacuum_step_hafnia_less_silica_eV": -0.841, "slab_gap_eV": 3.212, "highest_filled_state_shares": {"O": 0.95, "Si": 0.0, "Hf": 0.05, "Dy": 0.0, "W": 0.0}, "lowest_empty_state_shares": {"O": 0.39, "Si": 0.0, "Hf": 0.05, "Dy": 0.01, "W": 0.55}, "threshold_shift_V": -0.043, "largest_force_left_eV_per_angstrom": 0.107, "dopants": {"Dy": {"effective_coordination_number": 5.96, "oxygen_bond_angstrom": 2.277, "share_of_its_oxygens_on_Si": 0.0, "share_of_its_oxygens_on_Hf": 0.74}, "W": {"effective_coordination_number": 4.46, "oxygen_bond_angstrom": 1.839, "share_of_its_oxygens_on_Si": 0.0, "share_of_its_oxygens_on_Hf": 0.68}}, "Si_O_Si_bridges": 48, "oxygens_on_one_Si": 0, "O_O_bonds": 0}, "structure_from_the_learned_potentials": {"cell_angstrom": [10.5, 10.5, 30.0], "elements": "O Si O O O O Si O O O Si O O Si O O Si Si Si O O Si O O O Si Si O Si O O O Si O O Si Si O O Si O Si O Si O O O O Si Si O O Si O O Si O O Si O O O O O O O Si O O O Si O O O Hf O O O O O Hf O O Hf O O Hf O O O Hf O O O Hf O O O Hf O Hf O O O O O O O O O O O Hf O O Hf Hf Hf O O Hf O O Hf Hf Hf Hf Hf Hf Hf O O O Hf Hf Hf O O O O O O Hf O O O O Dy W O O O Dy O O O W W O O O W O O Dy Dy O O O O", "tags": "01001000101100110111010010110011010010011000100000010010000101110110111111221222111211221221211221211122211212222211212222212122211111112111121211111111111111111111111111", "positions_angstrom": [[7.891, 5.193, 6.342], [9.343, 1.796, 10.408], [6.822, 0.282, 8.072], [1.609, 0.13, 8.022], [1.861, 1.579, 10.309], [0.536, 1.276, 5.9], [8.693, 3.921, 7.006], [8.406, 7.182, 8.043], [5.289, 8.318, 15.616], [0.491, 7.145, 7.935], [8.822, 4.686, 10.118], [7.817, 1.706, 9.89], [2.058, 3.404, 5.392], [9.74, 7.282, 8.982], [9.686, 6.093, 10.128], [7.081, 8.955, 9.96], [4.563, 2.6, 8.28], [2.368, 7.971, 11.394], [3.272, 5.111, 11.491], [7.305, 5.016, 10.621], [5.439, 8.671, 7.775], [9.977, 9.353, 11.192], [3.94, 5.146, 5.253], [1.858, 6.798, 5.662], [3.054, 5.218, 9.879], [4.308, 0.776, 5.952], [6.032, 5.974, 10.97], [5.09, 2.066, 15.647], [6.03, 9.64, 8.925], [7.02, 7.79, 5.869], [6.039, 9.782, 12.267], [3.948, 1.112, 11.888], [7.302, 1.797, 8.338], [9.817, 8.74, 9.691], [4.41, 7.724, 5.507], [0.564, 7.515, 6.339], [7.117, 8.713, 11.563], [9.622, 7.086, 5.711], [4.414, 2.258, 5.203], [3.164, 2.244, 11.027], [9.832, 0.5, 11.302], [1.221, 1.483, 8.824], [6.127, 2.892, 8.378], [3.434, 6.524, 5.989], [4.878, 5.2, 11.823], [3.928, 3.719, 7.326], [5.436, 10.142, 5.594], [4.317, 1.161, 7.543], [8.194, 6.815, 6.463], [3.628, 3.622, 5.737], [8.135, 2.38, 7.054], [2.512, 6.463, 12.08], [0.884, 2.815, 6.321], [3.536, 6.479, 7.599], [10.135, 1.552, 9.024], [1.424, 10.497, 6.4], [8.848, 4.271, 8.567], [2.868, 0.084, 5.664], [5.616, 8.594, 6.158], [9.471, 3.376, 10.919], [0.703, 9.109, 6.082], [6.6, 7.213, 11.86], [2.804, 3.592, 11.887], [4.85, 10.149, 9.934], [10.112, 3.799, 6.233], [4.085, 2.67, 9.79], [3.666, 6.549, 9.177], [1.507, 2.741, 7.837], [5.243, 6.584, 9.664], [1.035, 10.047, 14.333], [4.559, 10.14, 11.547], [2.78, 7.774, 9.818], [6.157, 0.536, 17.272], [8.754, 8.576, 18.473], [10.085, 0.629, 23.268], [8.337, 10.013, 22.981], [10.081, 0.826, 21.072], [6.585, 9.691, 24.792], [8.336, 7.289, 22.788], [8.333, 2.04, 22.781], [10.086, 10.077, 19.114], [0.727, 4.012, 17.656], [4.623, 8.76, 18.324], [4.834, 8.544, 24.37], [10.304, 6.13, 21.072], [6.487, 6.088, 21.094], [1.334, 8.545, 24.373], [1.333, 4.767, 22.983], [3.536, 6.31, 16.87], [4.834, 10.014, 22.978], [8.334, 3.291, 24.367], [2.709, 0.841, 20.986], [8.335, 4.764, 22.981], [9.823, 3.201, 20.1], [6.436, 10.362, 19.289], [3.086, 1.998, 24.737], [3.089, 7.25, 24.746], [6.915, 3.367, 20.375], [6.584, 5.878, 23.272], [6.558, 6.688, 17.346], [8.516, 7.441, 16.776], [10.169, 3.042, 15.68], [4.832, 4.766, 22.982], [6.581, 7.25, 24.74], [6.583, 1.999, 24.735], [3.087, 6.256, 21.196], [10.202, 8.183, 15.946], [4.83, 7.291, 22.786], [4.072, 10.427, 14.266], [4.832, 2.04, 22.781], [10.081, 1.997, 24.74], [1.334, 10.015, 22.98], [3.084, 0.629, 23.266], [1.331, 7.293, 22.791], [6.415, 8.599, 20.237], [8.261, 2.001, 20.711], [8.336, 8.543, 24.372], [9.629, 10.073, 15.257], [3.083, 9.691, 24.793], [1.331, 2.042, 22.783], [4.833, 3.291, 24.367], [10.086, 9.69, 24.796], [10.082, 7.248, 24.749], [1.473, 7.589, 20.654], [10.084, 5.881, 23.275], [1.101, 2.082, 16.989], [1.332, 3.293, 24.369], [6.586, 0.628, 23.265], [3.083, 5.881, 23.274], [4.775, 7.383, 20.719], [10.24, 8.738, 20.643], [1.776, 3.927, 20.116], [6.727, 0.676, 21.106], [10.425, 4.989, 19.402], [6.561, 4.929, 19.36], [2.965, 10.328, 19.235], [6.583, 4.439, 24.795], [3.221, 8.754, 20.559], [8.257, 0.681, 14.466], [10.066, 6.098, 17.535], [1.208, 1.127, 18.924], [10.084, 4.438, 24.797], [1.186, 2.165, 20.728], [3.082, 4.439, 24.797], [8.307, 0.704, 19.093], [1.392, 9.01, 18.698], [7.852, 8.988, 15.729], [8.385, 7.483, 20.552], [4.765, 1.947, 17.358], [2.042, 1.704, 15.32], [5.467, 3.515, 18.076], [4.704, 0.954, 19.179], [3.132, 4.746, 18.664], [0.91, 8.692, 11.657], [1.573, 6.354, 19.029], [3.505, 8.983, 11.965], [4.923, 7.472, 17.082], [10.206, 4.813, 16.053], [1.05, 5.603, 15.288], [2.704, 8.77, 16.002], [4.823, 6.071, 19.154], [2.606, 10.407, 15.217], [8.664, 8.864, 12.073], [8.662, 5.607, 15.542], [1.421, 7.399, 16.988], [6.338, 0.001, 15.048], [3.263, 0.433, 17.112], [3.055, 2.827, 17.592], [10.306, 0.418, 16.945], [8.395, 5.61, 19.227]]}, "structure_after_r2SCAN": {"cell_angstrom": [10.5, 10.5, 30.0], "elements": "O Si O O O O Si O O O Si O O Si O O Si Si Si O O Si O O O Si Si O Si O O O Si O O Si Si O O Si O Si O Si O O O O Si Si O O Si O O Si O O Si O O O O O O O Si O O O Si O O O Hf O O O O O Hf O O Hf O O Hf O O O Hf O O O Hf O O O Hf O Hf O O O O O O O O O O O Hf O O Hf Hf Hf O O Hf O O Hf Hf Hf Hf Hf Hf Hf O O O Hf Hf Hf O O O O O O Hf O O O O Dy W O O O Dy O O O W W O O O W O O Dy Dy O O O O", "tags": "01001000101100110111010010110011010010011000100000010010000101110110111111221222111211221221211221211122211212222211212222212122211111112111121211111111111111111111111111", "positions_angstrom": [[7.891, 5.193, 6.342], [9.342, 1.796, 10.409], [6.822, 0.282, 8.072], [1.609, 0.13, 8.022], [1.86, 1.579, 10.308], [0.536, 1.276, 5.9], [8.693, 3.921, 7.006], [8.406, 7.182, 8.043], [5.195, 8.281, 15.649], [0.491, 7.145, 7.935], [8.822, 4.688, 10.117], [7.818, 1.712, 9.886], [2.058, 3.404, 5.392], [9.74, 7.282, 8.982], [9.689, 6.094, 10.124], [7.079, 8.953, 9.956], [4.563, 2.6, 8.28], [2.359, 7.956, 11.387], [3.272, 5.101, 11.49], [7.304, 5.017, 10.614], [5.439, 8.671, 7.775], [9.973, 9.347, 11.191], [3.94, 5.146, 5.253], [1.858, 6.798, 5.662], [3.056, 5.205, 9.878], [4.308, 0.776, 5.952], [6.03, 5.971, 10.968], [4.97, 2.057, 15.681], [6.03, 9.64, 8.925], [7.02, 7.79, 5.869], [6.022, 9.77, 12.254], [3.95, 1.103, 11.88], [7.302, 1.797, 8.338], [9.81, 8.74, 9.688], [4.41, 7.724, 5.507], [0.564, 7.515, 6.339], [7.109, 8.712, 11.559], [9.622, 7.086, 5.711], [4.414, 2.258, 5.203], [3.164, 2.237, 11.026], [9.828, 0.493, 11.294], [1.221, 1.483, 8.824], [6.127, 2.892, 8.378], [3.434, 6.524, 5.989], [4.877, 5.196, 11.818], [3.928, 3.719, 7.326], [5.436, 10.142, 5.594], [4.317, 1.161, 7.543], [8.194, 6.815, 6.463], [3.628, 3.622, 5.737], [8.135, 2.38, 7.054], [2.506, 6.451, 12.075], [0.884, 2.815, 6.321], [3.536, 6.479, 7.599], [10.134, 1.555, 9.024], [1.424, 10.497, 6.4], [8.848, 4.271, 8.567], [2.868, 0.084, 5.664], [5.616, 8.594, 6.158], [9.47, 3.377, 10.916], [0.703, 9.109, 6.082], [6.599, 7.209, 11.856], [2.806, 3.583, 11.888], [4.843, 10.144, 9.924], [10.112, 3.799, 6.233], [4.083, 2.665, 9.79], [3.661, 6.539, 9.178], [1.507, 2.741, 7.837], [5.238, 6.577, 9.662], [0.941, 10.017, 14.325], [4.552, 10.129, 11.537], [2.764, 7.757, 9.81], [6.058, 0.552, 17.306], [8.707, 8.494, 18.509], [9.99, 0.598, 23.285], [8.243, 9.982, 22.998], [9.983, 0.786, 21.096], [6.491, 9.66, 24.81], [8.241, 7.258, 22.806], [8.238, 2.008, 22.798], [9.997, 10.024, 19.15], [0.575, 3.944, 17.68], [4.565, 8.754, 18.335], [4.74, 8.512, 24.387], [10.21, 6.098, 21.085], [6.394, 6.049, 21.113], [1.239, 8.514, 24.391], [1.239, 4.735, 23.0], [3.423, 6.3, 16.916], [4.739, 9.983, 22.995], [8.239, 3.259, 24.384], [2.611, 0.803, 21.001], [8.24, 4.733, 22.998], [9.725, 3.162, 20.143], [6.329, 10.333, 19.316], [2.991, 1.967, 24.754], [2.994, 7.218, 24.763], [6.849, 3.337, 20.357], [6.49, 5.847, 23.289], [6.474, 6.639, 17.369], [8.425, 7.386, 16.803], [10.109, 2.995, 15.669], [4.738, 4.735, 22.999], [6.486, 7.219, 24.758], [6.489, 1.967, 24.752], [3.002, 6.206, 21.19], [10.094, 8.116, 15.91], [4.736, 7.259, 22.803], [3.979, 10.381, 14.274], [4.738, 2.009, 22.798], [9.986, 1.966, 24.757], [1.239, 9.984, 22.998], [2.989, 0.598, 23.283], [1.236, 7.261, 22.808], [6.331, 8.568, 20.262], [8.167, 1.956, 20.729], [8.241, 8.511, 24.389], [9.528, 10.024, 15.287], [2.988, 9.66, 24.811], [1.236, 2.011, 22.801], [4.738, 3.259, 24.384], [9.991, 9.658, 24.814], [9.987, 7.216, 24.766], [1.381, 7.552, 20.673], [9.989, 5.849, 23.292], [1.033, 2.034, 17.008], [1.238, 3.262, 24.386], [6.492, 0.596, 23.283], [2.988, 5.85, 23.291], [4.692, 7.365, 20.747], [10.159, 8.709, 20.687], [1.66, 3.894, 20.143], [6.612, 0.653, 21.118], [10.327, 4.942, 19.427], [6.475, 4.915, 19.378], [2.859, 10.301, 19.253], [6.489, 4.408, 24.812], [3.132, 8.713, 20.564], [8.146, 0.582, 14.446], [9.98, 6.051, 17.543], [1.105, 1.084, 18.951], [9.989, 4.407, 24.814], [1.08, 2.127, 20.751], [2.988, 4.408, 24.814], [8.21, 0.64, 19.117], [1.295, 8.96, 18.718], [7.749, 8.997, 15.872], [8.3, 7.444, 20.572], [4.644, 1.946, 17.39], [1.96, 1.679, 15.321], [5.366, 3.502, 18.092], [4.589, 0.934, 19.192], [3.043, 4.757, 18.748], [0.902, 8.676, 11.651], [1.464, 6.318, 19.041], [3.5, 8.969, 11.943], [4.838, 7.436, 17.119], [10.123, 4.76, 16.068], [0.961, 5.566, 15.303], [2.601, 8.776, 16.05], [4.745, 6.087, 19.157], [2.504, 10.382, 15.217], [8.657, 8.857, 12.066], [8.577, 5.558, 15.57], [1.322, 7.362, 16.999], [6.234, -0.031, 15.129], [3.12, 0.443, 17.134], [2.945, 2.837, 17.643], [10.232, 0.374, 16.954], [8.306, 5.58, 19.247]]}, "notes_on_the_results": {"known_limit": "Where our DFT code holds a lanthanide's 4f shell in the core, it uses pslibrary's PAW files with an added f projector. That projector was set by agreement with VASP, so a repeat in VASP isn't wholly independent. "}, "run_times": ["melt and quench of 2 cells with the learned potential PET-MAD, 64 runs (170 atoms): 2,054 to 5,430 s each on 4 vCPUs (AMD EPYC, Intel Xeon).", "r²SCAN relaxation in our DFT code, 128 runs (170 atoms): 115 to 960 s each on 16 vCPUs (AMD EPYC, Intel Xeon).", "HSE06 single point in our DFT code, 4 runs (170 atoms): 704 to 1,156 s each on 16 vCPUs (AMD EPYC, Intel Xeon)."]}